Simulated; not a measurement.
{"what": "The least recoil energy that knocks F off a surface, as in sputtering and in the ion step of plasma atomic layer etching", "surface": "bare Al(110), then modified (added F: 24 in the cell, or 26.7 per nm²)", "kick": "It's given to the F atom, along the outward normal.", "series": "Other records change the material, its ending, the modifier, its coverage, the kicked atoms or the angle.", "method": "Born–Oppenheimer molecular dynamics in plane-wave PAW DFT, with r²SCAN in VASP, a cutoff of 400 eV and no dipole correction. It has a shifted 2×2 mesh, Gaussian smearing of 0.2 eV, whose free energy it follows, and the PAW files Al and F.", "search": "The kicked atoms are given one common velocity, and the rest start still, at 0 K. Velocity Verlet moves them on VASP's forces, with no thermostat and a time step that keeps each move under about 0.1 Å. As bonds stretch, the electrons are solved again from spin-polarised starts, and a lower state is taken. A trial near the threshold then goes back to about where that state became the lower. The energy that it still gains is added to the outward motion of the kicked atoms and their ligands. A trial ends once the leading atom has turned back, or has come clear, with whatever it carries, by 2.5 Å more than the covalent radii's sum and at least 4 Å, or by 0.8 Å less once it's over the whole slab and pulled by under 0.2 eV/Å. One that does neither in 1.6 ps or 700 steps, or that nears the slab's next image, counts as not leaving. One that is clear counts as leaving if it has energy to spare. That is its kinetic energy along the normal, less the binding that remains and the numerical drift of the total energy, of which a hot molecule, or one with atoms that weren't kicked, is charged only its rise's share. The binding comes from the slab and the fragment calculated apart, each neutral and as it stands. Kicks are tried until one that takes it off and one that doesn't lie within 6%. That assumes that a stronger kick never does less, which can fail where the atom runs into others or can take them with it. Where that seemed likely, a weaker kick was tried too.", "limits": "This is one site and one direction, and counts only the first flight. What leaves is taken to be neutral, and the electrons stay in their lowest state that was found. Their total spin is free to change, which a real flight may be too quick for, and would then cost more. There are no vibrations, which would spread the threshold, and no spin–orbit coupling, which would lower it for a heavy open-shell atom. It isn't the ion energy at which sputtering begins, since an ion passes on only part of its energy, and that has to be turned outwards.", "check_against_measurements": "Three thresholds in r²SCAN were checked against electron-beam damage. A threshold's largest part is the energy to free an atom, which was checked by 24 elements' cohesive energies, without zero-point or spin–orbit terms. In r²SCAN those are a mean of 0.36 eV (6%) off, and the differences between elements 0.51 eV (25%), of which 94% have the right sign. The three thresholds meet the marks that were set beforehand, but those differences miss theirs, of 20%, so a comparison between elemental solids is rough. Its bonds to other elements weren't checked.", "slab": "Al₆₄F₂₄, over 90 Å². The slab was cut from the bulk crystal, with 8 atomic layers. The lowest 3 are held at the bulk's places. The modified layer is the lowest, in r²SCAN+rVV10 in our DFT code, of those that learned potentials proposed after 19,300 trial structures. A plasma leaves a layer that is less ordered, and often thicker. Its lattice is r²SCAN+rVV10's, from our DFT code. Its free atoms were relaxed in r²SCAN in VASP, to a largest force of 0.04 eV/Å.", "threshold_in_r²SCAN": {"eV": 9.02, "between_eV": [8.722, 9.202], "found": "where the spare energy vanishes, by interpolation", "the_F_leaves_just_above_it_as": "F", "ratio_to_the_frozen_removal_energy": 1.15}, "doubts": ["Some of these results are doubtful; see the notes after them."], "the_kicked_atoms": {"about": "In r²SCAN, before the kick. Bonds are judged by distance, up to 1.25 times the covalent radii's sum, but none is counted between a compound's cations, and only one for an H on a non-metal. Bader's charges scatter by about 0.1 e between like atoms.", "kicked_mass_Da": 19.0, "depth_of_the_F_under_the_highest_atom_Å": 0.0, "bonds_to_the_rest_Å": {"F–Al": [1.82, 1.82]}, "Bader_charges_e": {"the_kicked_F": -0.87, "mean_of_the_atoms_that_hold_it": {"Al": 2.56}}}, "frozen_removal_energy": {"about": "The energy to take the kicked atoms far away with every atom frozen, theirs and the slab's, as single points on the r²SCAN structure. The slab and the free atoms are each neutral, and each the lowest that a few starting spins led to. The other methods start from r²SCAN's electronic states, and only rVV10 has long-range dispersion. Nothing relaxes, so it's more than a desorption energy.", "eV": {"r²SCAN": 7.87, "r²SCAN+rVV10": 7.96, "PBEsol": 8.02, "RPBE": 7.26}, "the_methods": "agree that it costs energy", "spread_eV": 0.75, "spread_%_of_r²SCAN's": 9.6, "moments_in_r²SCAN_μB": {"free F": 1, "the slab that is left": 0.96}, "note": "The slab that is left has 1.0 μB in PBEsol and 1.0 μB in RPBE."}, "trials_in_r²SCAN": [{"kick_eV": 8.722, "outcome": "F comes clear, but would fall back", "after_fs": 55, "steps_calculated": 34, "highest_rise_Å": 3.01, "kinetic_energy_along_the_normal_eV": 0.97, "binding_that_remains_eV": 1.51, "spare_eV": -0.56, "gained_by_changes_of_spin_state_eV": 0.03, "drift_of_the_total_energy_%_of_the_kick": 0.3}, {"kick_eV": 9.202, "outcome": "F leaves", "after_fs": 49, "steps_calculated": 34, "highest_rise_Å": 3.02, "kinetic_energy_along_the_normal_eV": 1.66, "binding_that_remains_eV": 1.34, "spare_eV": 0.33, "gained_by_changes_of_spin_state_eV": 0.01, "drift_of_the_total_energy_%_of_the_kick": -0.1}, {"kick_eV": 11.32, "outcome": "F leaves", "after_fs": 38, "steps_calculated": 40, "highest_rise_Å": 3.04, "kinetic_energy_along_the_normal_eV": 4.04, "binding_that_remains_eV": 1.32, "spare_eV": 2.71, "gained_by_changes_of_spin_state_eV": 0.03, "drift_of_the_total_energy_%_of_the_kick": 0.0}], "the_slowest_flight_that_left": {"about": "In r²SCAN, after the kick of 9.202 eV. The rise, the kinetic energy and the pull are along the normal, for the centre of mass of the kicked atoms with any ligands that hung on them, less any that have broken away. Their moment is that within the PAW spheres, which hold only part of it.", "columns": ["fs", "rise_Å", "kinetic_energy_eV", "the_cell's_potential_energy_eV", "pull_back_eV_per_Å", "moment_μB"], "rows": [[5.72, 0.54, 7.79, 1.38, 4.13, 0.0], [12.21, 1.07, 5.56, 3.51, 3.94, 0.0], [18.61, 1.51, 4.02, 4.9, 2.97, 0.0], [27.78, 2.04, 2.75, 6.1, 1.8, 0.2], [38.74, 2.58, 2.01, 6.84, 1.03, 0.34], [49.13, 3.02, 1.66, 7.18, 0.55, 0.41]], "hardest_pull_eV_per_Å": 4.35, "at_a_rise_of_Å": 0.71, "as_F_comes_clear": {"angle_from_the_normal_deg": 1, "kinetic_energy_of_its_sideways_motion_eV": 0.0, "kinetic_energy_of_the_slab_eV": 0.35, "largest_move_of_an_atom_of_the_slab_Å": 0.35}}, "least_energy_of_a_particle_that_could_give_the_kick": {"about": "By the kinematics of one elastic head-on collision, from the r²SCAN threshold. They hold only for one direct hit from behind the atom, as by an electron that has crossed a thin foil, and aren't thresholds for a plasma's ions.", "an_ion_eV": {"He": 15.7, "Ne": 9.03, "Ar": 10.3, "Kr": 15.0, "Xe": 20.4}, "an_electron_keV": 72.9}, "tests_of_the_method": {"The frozen removal energy in r²SCAN on a shifted 3×4 mesh": {"eV": 7.88, "difference_eV": 0.01, "difference_%": 0.1}}, "structure": {"about": "In Å, with atoms counted from 0.", "cell": [[11.281, 0.0, 0.0], [0.0, 7.977, 0.0], [0.0, 0.0, 27.8]], "symbols": ["Al", "Al", "Al", "Al", "Al", "Al", "Al", "Al", "Al", "Al", "Al", "Al", "Al", "Al", "Al", "Al", "Al", "Al", "Al", "Al", "Al", "Al", "Al", "Al", "Al", "Al", "Al", "Al", "Al", "Al", "Al", "Al", "Al", "Al", "Al", "Al", "Al", "Al", "Al", "Al", "Al", "Al", "Al", "Al", "F", "Al", "Al", "Al", "Al", "Al", "Al", "Al", "Al", "Al", "Al", "Al", "Al", "Al", "Al", "Al", "Al", "Al", "Al", "Al", "Al", "F", "F", "F", "F", "F", "F", "F", "F", "F", "F", "F", "F", "F", "F", "F", "F", "F", "F", "F", "F", "F", "F", "F"], "positions": [[1.41, 1.994, 2.0], [1.41, 5.983, 2.0], [4.23, 1.994, 2.0], [4.23, 5.983, 2.0], [7.051, 1.994, 2.0], [7.051, 5.983, 2.0], [9.871, 1.994, 2.0], [9.871, 5.983, 2.0], [2.82, 3.988, 3.41], [2.82, 0.0, 3.41], [5.64, 3.988, 3.41], [5.64, 0.0, 3.41], [8.461, 3.988, 3.41], [8.461, 0.0, 3.41], [0.0, 3.988, 3.41], [0.0, 0.0, 3.41], [4.23, 5.983, 4.82], [4.23, 1.994, 4.82], [7.051, 5.983, 4.82], [7.051, 1.994, 4.82], [9.871, 5.983, 4.82], [9.871, 1.994, 4.82], [1.41, 5.983, 4.82], [1.41, 1.994, 4.82], [5.636, -0.003, 6.291], [5.63, 3.989, 6.29], [8.462, 0.0, 6.271], [8.46, 3.984, 6.277], [7.045, 2.022, 7.703], [7.042, 5.951, 7.689], [9.888, 2.017, 7.685], [9.874, 5.949, 7.678], [8.469, 3.987, 9.335], [8.449, 0.01, 9.162], [0.005, 4.011, 9.365], [0.033, -0.016, 9.187], [9.831, 6.084, 10.48], [9.883, 1.918, 10.488], [1.389, 6.03, 10.751], [1.457, 1.933, 10.468], [0.114, 1.706, 13.576], [-1.303, 3.967, 14.847], [0.191, -1.632, 13.111], [1.62, 3.962, 14.826], [-1.127, 2.168, 14.834], [11.297, -0.004, 6.291], [11.296, 3.985, 6.291], [14.097, -0.007, 6.29], [14.099, 3.989, 6.283], [12.709, 2.02, 7.693], [12.694, 5.944, 7.773], [15.508, 2.015, 7.722], [15.503, 5.95, 7.727], [14.1, 4.009, 9.379], [14.108, -0.042, 9.246], [5.635, 3.972, 9.37], [5.634, -0.016, 9.224], [15.49, 6.024, 10.591], [15.52, 1.914, 10.567], [7.064, 6.025, 10.497], [7.098, 1.928, 10.532], [5.755, 1.237, 13.67], [4.403, 3.92, 14.86], [5.759, -1.35, 13.66], [7.184, 3.924, 14.831], [1.358, 1.708, 12.334], [6.959, 9.647, 12.359], [0.126, 3.668, 13.52], [4.476, -1.765, 12.408], [4.556, -2.262, 14.775], [-2.673, 4.012, 15.999], [5.806, 3.935, 16.017], [5.774, 3.902, 13.612], [0.167, 4.058, 15.917], [4.543, 2.121, 14.803], [-1.015, -2.321, 14.424], [8.592, 3.884, 13.686], [0.175, -0.017, 13.92], [7.034, 5.716, 14.703], [7.026, 2.128, 14.764], [1.419, -2.304, 14.414], [4.484, 1.649, 12.393], [3.017, 3.866, 13.687], [1.404, 2.172, 14.798], [-1.176, 1.675, 12.372], [2.972, 3.994, 16.004], [6.938, -1.789, 12.326], [-1.411, -1.391, 12.262]], "held_atoms": [0, 1, 2, 3, 4, 5, 6, 7, 8, 9, 10, 11, 12, 13, 14, 15, 16, 17, 18, 19, 20, 21, 22, 23], "kicked_atoms": [71], "direction_of_the_kick": [0, 0, 1], "moves_of_over_0.2_Å_by_the_end_of_the_trial_at_9.202_eV": {"F 71": [0.0, -0.01, 3.02], "F 72": [0.01, 0.0, 0.35]}}, "notes_on_the_results": {"doubts": ["At 8.722 eV much binding remained where the trajectory stopped, 1.51 eV (17% of the kick). That usually means that the fragment still shares charge with the slab, which r²SCAN exaggerates. Any further loss to the slab is neglected."]}, "run_times": ["r²SCAN relaxation in VASP (88 atoms): 1,589 s on 32 vCPUs (AMD EPYC).", "single point in VASP (r²SCAN), 7 runs (87 to 88 atoms): 143 to 2,660 s each on 32 vCPUs (AMD EPYC, Intel Xeon).", "single points of a free atom or molecule in VASP, in several spin states (r²SCAN) (1 atoms): 45 s on 16 vCPUs (AMD EPYC).", "a leg of a r²SCAN trajectory in VASP, 4 runs (88 atoms): 1,743 to 5,222 s each on 32 vCPUs (AMD EPYC, Intel Xeon).", "single points in VASP (r²SCAN, r²SCAN+rVV10, PBEsol, RPBE), 2 runs (87 to 88 atoms): 283 to 486 s each on 32 vCPUs (AMD EPYC, Intel Xeon).", "single points of a free atom or molecule in VASP, in several spin states (r²SCAN, r²SCAN+rVV10, PBEsol, RPBE) (1 atoms): 59 s on 16 vCPUs (AMD EPYC).", "r²SCAN single point in VASP, with Bader's charges by critic2 (88 atoms): 281 s on 32 vCPUs (AMD EPYC)."]}